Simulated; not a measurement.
{"material": "amorphous La₄₇Al₂₈Hf₂₅ oxide", "nominal_atomic_percent": {"Al": 10.67, "Hf": 9.52, "La": 17.9, "O": 61.9}, "how_its_cells_were_made": "The learned potential PET-MAD-S 1.6 cooled 6 melts of about 98 atoms (starting temperature 4100 to 4500 K) at 91 to 98 K/ps, with its pressure corrected to DFT's, to 45% of their starting temperature, and then to 300 K in a few ps. VASP, in r²SCAN+rVV10 without spin, then relaxed each glass's atoms and volume at 0 K. Springs kept the hot anions from pairing. So fast a quench leaves more disorder than a real glass has, and the composition may really crystallise or unmix.", "cell": "Number 3 of 6. One cell's values scatter about the glass's.", "atoms_in_the_cell": {"Al": 10, "Hf": 9, "La": 18, "O": 60}, "structure": {"method": "A learned potential's quench, last relaxed in r²SCAN+rVV10 by our DFT code.", "cubic_cell_side_angstrom": 11.081, "positions_angstrom": {"Al": [[8.94, 4.42, 1.95], [6.18, 10.09, 1.86], [0.81, 0.65, 6.51], [5.1, 8.21, 3.81], [0.42, 10.82, 9.3], [10.69, 7.94, 9.98], [9.79, 10.3, 4.75], [1.59, 1.86, 2.6], [2.71, 2.59, 5.15], [0.56, 3.56, 7.3]], "Hf": [[5.9, 5.13, 2.94], [9.29, 1.49, 2.62], [1.84, 5.65, 9.42], [5.96, 3.66, 6.51], [8.77, 5.14, 8.11], [3.69, 3.74, 1.04], [0.45, 9.9, 1.44], [5.07, 6.04, 8.96], [5.92, 9.49, 9.33]], "La": [[8.68, 7.72, 3.27], [10.73, 2.78, 10.75], [1.96, 9.29, 4.32], [2.62, 8.97, 8.48], [4.83, 11.01, 6.43], [3.47, 2.5, 8.65], [10.55, 7.69, 6.73], [3.79, 7.25, 0.85], [9.86, 3.86, 4.96], [8.33, 1.4, 7.68], [6.75, 7.92, 6.39], [8.44, 10.78, 11.01], [3.63, 0.25, 0.56], [6.14, 1.78, 3.6], [7.85, 7.12, 10.94], [2.83, 6.09, 5.95], [6.74, 3.23, 10.57], [0.67, 6.11, 1.79]], "O": [[4.94, 0.26, 2.45], [10.56, 4.89, 7.06], [5.07, 8.02, 8.08], [11.08, 2.53, 3.04], [2.99, 9.42, 6.38], [0.91, 7.24, 5.0], [8.78, 8.94, 5.24], [5.66, 9.5, 4.85], [4.08, 2.58, 6.26], [3.4, 4.89, 8.33], [2.9, 2.79, 3.4], [6.39, 6.96, 3.91], [10.36, 0.54, 1.19], [4.05, 5.46, 2.34], [1.67, 8.34, 1.95], [7.3, 1.16, 9.64], [9.82, 5.51, 3.22], [0.01, 10.26, 5.95], [10.82, 2.08, 6.75], [5.62, 3.36, 1.87], [5.67, 7.65, 10.5], [4.36, 2.3, 10.79], [1.68, 3.83, 5.91], [0.93, 7.05, 10.62], [1.77, 0.07, 2.46], [3.33, 7.01, 9.7], [7.87, 9.03, 9.61], [1.43, 10.4, 10.72], [4.91, 8.78, 2.18], [10.48, 9.61, 3.24], [0.05, 9.15, 8.77], [5.72, 4.04, 4.52], [6.52, 1.65, 5.99], [5.65, 3.23, 8.44], [7.51, 5.49, 1.7], [1.17, 3.64, 8.94], [2.08, 2.32, 0.94], [10.1, 8.67, 0.42], [4.8, 4.95, 10.8], [1.49, 6.81, 7.77], [8.01, 3.77, 6.67], [9.19, 0.84, 4.54], [6.64, 10.18, 7.52], [10.1, 0.72, 9.48], [10.13, 4.97, 0.69], [8.77, 2.8, 0.99], [7.54, 8.86, 1.72], [1.53, 0.43, 8.12], [8.31, 3.26, 3.34], [9.68, 6.74, 9.16], [8.55, 6.5, 6.54], [2.06, 0.97, 5.33], [5.85, 10.37, 0.12], [7.1, 5.56, 9.26], [5.46, 5.66, 6.88], [3.63, 7.51, 4.36], [2.16, 4.95, 0.35], [9.06, 3.45, 9.18], [7.58, 0.39, 2.18], [4.23, 10.7, 8.97]]}}, "density": {"method": "The volume that VASP's r²SCAN+rVV10 gave after the learned potential's quench.", "known_error": "It was 4% from the measured density (root mean square) in 45 oxide glasses and dense films.", "g_per_cm3": 6.51}, "thermal_conductivity": {"method": "Calculated by the harmonic theory of Allen and Feldman, in r²SCAN+rVV10 without spin, by our plane-wave PAW DFT code. That relaxed the cell's atoms again at its volume, to 0.003 eV/Å, and found its force constants by perturbation theory, at 500 eV and Γ. They were interpolated to 4×4×4 wavevectors, with the long-ranged forces of the Born charges. A mode's diffusivity sums its couplings to the others by the heat flux, and we gave that sum's delta function a Gaussian's standard deviation of 1.1 meV, which is four spacings of the lower half of the modes. The modes have Bose–Einstein statistics, and the structure is frozen at every temperature. Anharmonicity, the long free paths of sound waves, any electrons' heat and a film's interfaces are left out.", "known_error": "It usually reads low, and it failed its check on films. For about 55 bulk oxide glasses at room temperature, it gave a median 0.8 of the measured value, and 0.65 to 1.1 for eight in ten. About a quarter of those were measured as diffusivities, which we multiplied by our own heat capacities. For 19 oxide and nitride films the median was 0.8 too, but that range was 0.5 to 1.6, and it predicted the changes between one laboratory's films no better than assuming none. In–Zn and In–Ga–Zn oxides read 0.45 to 0.75, and no oxide of Hf or Zr could be checked. Other temperatures are nearly unchecked, and the cold values can be much lower still, as Si₃N₄'s was at 100 K.", "at_300_k_w_per_m_k": 0.738, "along_x_y_and_z_at_300_k_w_per_m_k": [0.696, 0.75, 0.769], "by_temperature_w_per_m_k": {"100 K": 0.375, "150 K": 0.515, "200 K": 0.617, "250 K": 0.688, "300 K": 0.738, "400 K": 0.8, "500 K": 0.833, "600 K": 0.853}}, "dielectric_response": {"method": "Perturbation theory in r²SCAN+rVV10 by our DFT code, on a shifted 2×2×2 mesh, with the ions' part from the harmonic modes at Γ. One soft mode can dominate that part in a cell.", "known_error": "These weren't themselves checked against measurements. In 356 oxide cells both constants were a median 2% above those of a method in VASP, whose static constant erred by about 25% against measured oxides. That one was 1.6 to 1.8 times too high for five of nine films with much La or Zr, and only 0.4 to 0.6 of the four highest measured constants, those of Nb₂O₅, SrTa₂O₆, LaLuO₃ and a bismuth borate.", "electronic_dielectric_constant": 3.99, "static_dielectric_constant": 18.9, "mean_born_charges_e": {"Al": 2.77, "Hf": 4.78, "La": 4.09, "O": -2.4}}, "run_times": ["r²SCAN+rVV10 relaxation, perturbation theory with a field and Allen–Feldman sums in our DFT code (97 atoms): 641 s on 16 vCPUs (AMD EPYC)."]}